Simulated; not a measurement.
{"fragment": "Mo(C2H4)F5", "formula": "MoC2H4F5", "face": "Mo(110)", "about": "Part of a network of reactions for the thermal atomic layer deposition of Mo on itself. The slab was cut from the crystal at rev-vdW-DF2's lattice (a = 3.149 Å), and is 6.7 Å thick, with its lowest 50% of atoms held. In rev-vdW-DF2's tests of this slab with Cl, CO and an adatom, a finer k-mesh than the energies' moved an energy of adsorption by up to 0.03 eV (1.5%), a wider cell (where the site was the same) by 0.02 eV (0.8%), and more held layers by 0.02 eV (0.9%), where the percentages are of those energies' mean size. ", "method": "Plane-wave PAW DFT. rev-vdW-DF2 made the structures and vibrations, from starts that learned potentials proposed, and r²SCAN+rVV10, optB88-vdW and RPBE are single points on those structures. optB88-vdW is close kin to rev-vdW-DF2, so their agreement shows little, and RPBE has no dispersion, so it binds large fragments too weakly. A star marks what is adsorbed. Each fragment is alone in its cell on a clean face, where a film that grows is crowded and rough. Energies are electronic, with no zero-point energy unless they say so. The slab is Mo64, with its lowest 32 atoms held, in a cell of 1.12 nm² by 25 Å, with a dipole correction. Its k-mesh is 2×2 shifted for structures and 3×3 for energies, which are extrapolated from a Gaussian smearing of 0.2 eV. Each energy had a search for lower electronic states. rev-vdW-DF2's also tested for a magnet, and the other methods have spin only where it found one. Free molecules and solids were relaxed in rev-vdW-DF2 too, in cells and meshes of their own, and each method has one cutoff for them and the slab. Atoms count as bonded within 1.22 times the sum of their covalent radii plus 0.1 Å, and hollows of different stacking aren't told apart. Wavenumbers are with the slab held still, so by the reduced mass the stretch of a bond to one of its atoms is too low, by up to about half where that atom is much the lighter.", "search": "The learned potential PET-MAD relaxed 112 starts, which were made by docking it at random sites. It then tried 96 changes to the lowest. Another learned potential relaxed 144 more starts. DFT relaxed 4 of the proposed structures.", "known_errors": ["Against 9 binding energies of H, O and small molecules on Ru, Rh and Ir, derived from measurements, the mean absolute error was 0.33 eV (29% of the mean size) in rev-vdW-DF2, 0.49 (43%) in r²SCAN+rVV10, 0.33 (29%) in optB88-vdW and 0.29 (25%) in RPBE. In rev-vdW-DF2, all of them were too strong. RPBE's error is mostly that of NH₃ and two alkanes, which it binds too weakly or not at all. In rev-vdW-DF2, 7 differences between them of over 0.2 eV (0.61 on average) were 25% off, and 100% had the right sign. So rev-vdW-DF2 missed our pass mark (0.2 eV and 25%, with differences under 50% off and 85% right in sign). Trends between faces are barely tested. No measured case had a halogen, a precursor or a large ligand, or was on Mo or a compound.", "In all 26 whole reactions that were checked against tabulated enthalpies (of metal halides, carbonyls and RuO₄), all four methods put the way from the gaseous precursor to the film too far uphill, by a mean 1.6 to 1.9 eV a molecule (47% to 57% of the mean size). Their spread doesn't show this error, and how it's shared among the steps is unknown.", "A random 75 early fragments were searched again, about three times as hard and from another seed. In rev-vdW-DF2 that found a state over 0.1 eV lower (3% of a mean formation energy) in 6 of them, by at most 0.8 eV. The larger ones among them had had about 50 to 65 starts on PET-MAD, where later ones have 112."], "first_starts_that_became_something_else_on_PET-MAD": {"Mo(C2H4)F3* + 2 F*": 35, "Mo(C2H4)F4* + F*": 27, "Mo(CH2CH)F3* + 2 F* + H*": 6, "Mo(C2H4)F2* + 3 F*": 2, "others": 2}, "formation_energy_eV": {"reaction": "Mo(solid) + 2 CH4(g) + 5 HF(g) → Mo(C2H4)F5* + 4.5 H2(g)", "rev-vdW-DF2": -2.74, "r²SCAN+rVV10": -3.31, "optB88-vdW": -3.12, "RPBE": -0.29, "range": "3.02 eV, 128% of their mean size (0.57 eV without RPBE)", "signs": "agree"}, "in_rev-vdW-DF2": {"bonded": "Mo to 4 Mo; C to 2 Mo; H to 1 Mo (×2); C to 3 Mo; F to 1 Mo (×3)", "bonds_to_the_slab_Å": {"Mo1–Mo(s)": [2.64, 2.9, 3.03, 3.31], "C2–Mo(s)": [2.2, 2.48], "H3–Mo(s)": [2.03], "C5–Mo(s)": [2.27, 2.46, 2.48], "H7–Mo(s)": [2.01], "F8–Mo(s)": [2.12], "F10–Mo(s)": [2.13], "F12–Mo(s)": [2.08]}, "own_bonds_Å": {"Mo1–C2": 2.68, "C2–H3": 1.16, "C2–C5": 1.5, "C5–H7": 1.16, "Mo1–F8": 2.01, "Mo1–F9": 1.9, "Mo1–F10": 2.06, "Mo1–F11": 1.94, "Mo1–F12": 2.1}, "bader_charge_e": -1.99, "bader_charges_e": {"Mo1": 1.91, "C2": -0.38, "C5": -0.45, "F8": -0.65, "F9": -0.6, "F10": -0.67, "F11": -0.6, "F12": -0.68}, "work_function_eV": {"clean": 4.84, "with_it": 5.59}, "d_band_centre_of_the_bonded_atoms_when_clean_eV": -0.21, "largest_move_of_a_slab_atom_Å": 0.17, "wavenumbers_cm-1": "58 70 97 117 150 169 178 209 234 250 281 290 309 333 349 373 379 426 433 453 464 547 583 644 733 829 970 1000 1057 1100 1365 1440 2328 2364 2844 2937", "structure_Å": "Mo1 0.00 0.00 2.34; C2 -0.67 -2.57 1.96; H3 -0.26 -3.65 2.01; H4 -0.31 -2.22 2.95; C5 -2.15 -2.55 1.74; H6 -2.71 -1.91 2.44; H7 -2.60 -3.61 1.93; F8 1.36 1.47 2.17; F9 -1.66 -0.34 3.18; F10 -1.12 1.72 2.17; F11 0.63 -0.32 4.14; F12 1.81 -1.05 2.15; Mo(s) -0.70 -1.31 0.16; Mo(s) -1.55 1.34 0.11; Mo(s) 2.10 -1.26 0.11; Mo(s) 1.19 1.34 0.07; Mo(s) 0.32 -3.86 0.08; Mo(s) -2.51 -3.89 -0.05; Mo(s) -3.40 -1.29 0.04"}, "doubts": ["Some of these results are doubtful; see the notes after them."], "notes_on_the_results": {"doubts": ["In DFT 3 of its 4 starts didn't stay whole, and the lowest of those became Mo(C2H4)F4* + F*, so this minimum may be a high and short-lived one, whose energy is no guide to how strongly the face binds it."]}, "run_times": ["a search for a fragment's poses with the learned potential PET-MAD (76 atoms): 1,117 s on 16 vCPUs (Intel Xeon).", "relaxations with a learned potential, and not DFT (76 atoms): 26 s on one shared H100.", "rev-vdW-DF2 relaxation of a slab, 5 runs (64 to 76 atoms): 29 to 986 s each on 16 vCPUs (AMD EPYC, Intel Xeon).", "rev-vdW-DF2 single point on a slab, with a search for lower electronic states, 3 runs (64 to 76 atoms): 20 to 467 s each on 16 vCPUs (AMD EPYC).", "r²SCAN+rVV10 single point on a slab, with a search for lower electronic states, 2 runs (64 to 76 atoms): 166 to 175 s each on 16 vCPUs (AMD EPYC).", "optB88-vdW single point on a slab, with a search for lower electronic states, 2 runs (64 to 76 atoms): 41 to 111 s each on 16 vCPUs (AMD EPYC).", "RPBE single point on a slab, with a search for lower electronic states, 2 runs (64 to 76 atoms): 45 to 185 s each on 16 vCPUs (AMD EPYC, Intel Xeon).", "rev-vdW-DF2 force constants of an adsorbate by finite differences in the DFT code, 2 runs (76 atoms): 568 to 845 s each on 16 vCPUs (Intel Xeon)."]}